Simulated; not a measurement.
{"formula": "GdNiAl4", "space_group": "Cmcm", "property": "Mössbauer parameters", "of": {"nucleus": "155Gd"}, "method": {"name": "r²SCAN", "program": "dft", "known_error": "In our tests its isomer shifts missed 17 measured ones by 0.02 mm/s on average, of a range of 0.7."}, "notes": ["The parameters are for atoms at rest. Velocities are for the γ ray of 86.5 keV. The coupling is eQVzz, for the ground level's tabulated quadrupole moment Q of +1270 mb (Stone, IAEA, INDC(NDS)-0833, 2021).", "The isomer shift is against a source in SmPd₃, from the density at the nucleus by a straight line that is fitted to the measured shifts of 17 sites. Thirteen of those sites are in closely related silicides, and none is in an oxide. In our tests on three metals, Vzz was 0.4 to 1.6 times the measured one.", "Spin–orbit coupling is left out, which can move the gradients at and beside Gd. In our tests it moved some heavy elements' by next to nothing, and Bi's in Bi₂Se₃ by over half.", "The gradients are those of the magnetic state, whose order, uneven filling of the orbitals or slight distortion can give a site a gradient or an asymmetry that the structure's symmetry forbids.", "The remaining notes are on the crystal's structure and ground state.", "r²SCAN can choose the wrong magnetic order in a metal."], "structure": {"cell": {"a": 4.06, "b": 15.464, "c": 6.569}, "sites": [["Gd", "4c", 0, 0.3837, 0.25], ["Ni", "4c", 0, 0.7259, 0.25], ["Al", "4a", 0, 0, 0], ["Al", "4c", 0, 0.5779, 0.25], ["Al", "8f", 0, 0.1903, 0.053]], "relaxed_in": "r²SCAN", "starting_structure": "a calculated one from the Materials Project"}, "values": {"sites": {"Gd": {"isomer_shift_mm_per_s": 0.5, "quadrupole_coupling_mm_per_s": 4.44, "Vzz_1e21_V_per_m2": 10.1, "asymmetry": 0.23, "Vzz_axis": "along c (towards a neighbouring Al)"}}}, "ground_state": {"method": "r²SCAN", "program": "dft", "energy_above_hull_meV_per_atom": 0, "magnetic_order": "antiferromagnetic"}, "notes_on_the_results": {"notes": ["No hyperfine field is given, since in our tests at Eu and Gd its contact part was 3 to 8 times the whole measured field."]}, "run_times": {"this_property": ["r²SCAN single point with electric field gradients, 2 runs (24 atoms, spin-polarised): 42 s (240 k-points) and 48 s (462 k-points) on 16 vCPUs (AMD EPYC)."]}}